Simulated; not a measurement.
{"formula": "CsNiFeF6", "space_group": "Imma", "property": "refractive index and optical absorption", "method": {"name": "r²SCAN+U by independent particles, moved to HSE06's gap, without excitons, local fields, phonons or spin–orbit coupling", "program": "dft", "known_error": "We have no test on magnets, and in our tests on 54 other crystals with direct gaps over 1.2 eV, it missed the refractive index measured below the gap by 3% on average."}, "notes": ["In a magnet one shift for all transitions is crude, and those within an ion's own shell, which colour many such crystals, are missing.", "The onsets share the error of HSE06's gap. In our tests on 44 magnetic insulators of 3d metals, HSE06 missed the measured gap, mostly an edge of absorption, by 0.7 eV on average, and was usually too wide.", "Coordinates of k are in the reciprocal axes of the conventional cell.", "The remaining notes are on the crystal's structure and ground state.", "In our tests on five chlorides and bromides, the gap in r²SCAN with a U was up to 1.5 eV too narrow. We have tested no fluoride, whose gap may be several eV too narrow.", "r²SCAN+U can choose the wrong magnetic order, or give one to a crystal that really has none."], "caution": "The crystal's structure or ground state is in some doubt; see the notes after the results.", "values": {"refractive_index_at_long_wavelengths": 1.54, "electronic_permittivity": 2.38, "refractive_index_at_589_nm": 1.56, "refractive_index_at_589_nm_by_polarisation": {"along a": 1.57, "along b": 1.54, "along c": 1.57}, "birefringence_at_long_wavelengths": 0.029, "birefringence_at_589_nm": 0.034, "abbe_number": 38, "onset_of_direct_absorption_at_1_per_μm_eV": 3.76, "onset_above_band_gap_eV": 0.35, "onset_of_direct_absorption_at_10_per_μm_eV": 5.86, "direct_absorption_at_589_nm_per_μm": 0, "efficiency_of_an_ideal_solar_cell_0.5_μm_thick_by_direct_absorption_percent": 0.5}, "structure": {"cell": {"a": 7.283, "b": 7.394, "c": 10.372}, "sites": [["Cs", "4e", 0, 0.25, 0.6159], ["Ni", "4c", 0.25, 0.25, 0.25], ["Fe", "4a", 0, 0, 0], ["F", "4e", 0, 0.25, 0.3226], ["F", "4e", 0, 0.25, 0.9332], ["F", "16j", 0.1892, 0.0539, 0.1226]], "relaxed_in": "r²SCAN+U (U = 2.4 eV on Ni and 2.5 eV on Fe)", "starting_structure": "a calculated one from the Materials Project"}, "ground_state": {"method": "r²SCAN+U", "program": "dft", "energy_above_hull_meV_per_atom": 0, "magnetic_order": "ferrimagnetic"}, "notes_on_the_results": {"notes": ["Every transition is moved up by 1.12 eV, which makes the least direct gap 3.52 eV, as in HSE06. The band gap in HSE06 is 3.41 eV, and without a phonon or the flip of a spin nothing is absorbed between the two.", "The transition across r²SCAN+U's least direct gap, at the zone-boundary point k = (0, 0, 1), is weak: its Kane energy 2|p|²/m is 0.04 eV, as a mean over polarisations (0.00 along a, 0.11 along b and 0.00 along c). That is summed over the 2 transitions within about 0.03 eV of the lowest. No transition at that point up to 3.0 eV higher has a mean Kane energy of 1 eV.", "Some polarisation reaches 1 per μm at 3.61 eV, and each has done so by 3.82 eV. But they don't all reach it at once until 4.23 eV. By axis, it is first reached at 3.71 eV along a, 3.61 eV along b and 3.82 eV along c.", "Up to 11 eV, the mean ε₂, smoothed by 0.1 eV, has 7 peaks, of which the lowest in energy and the most prominent are 0.52 at 5.2 eV, 1.1 at 6.4 eV, 0.91 at 7.7 eV and 1.3 at 9.7 eV.", "The remaining notes are on the crystal's structure and ground state.", "A non-collinear magnetic order, of which none was calculated, is likely to be lower."]}, "run_times": {"this_property": ["HSE06 single point with band energies (18 atoms, 3×3×3 k-mesh, bands at 5 k-points, spin-polarised): 35 s on 16 vCPUs (AMD EPYC).", "r²SCAN+U single point with independent-particle optics (18 atoms, 144 k-points, 72-point k-mesh for the optics, 166 bands, k·p interpolation between the k-points, spin-polarised): 86 s on 16 vCPUs (Intel Xeon).", "r²SCAN+U single point with independent-particle optics (18 atoms, 144 k-points, 1 k-point for the optics, 47 empty bands, spin-polarised): 62 s on 16 vCPUs (Intel Xeon).", "Together these used 49 vCPU-minutes."]}}